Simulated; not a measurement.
{"formula": "KAuCl2", "space_group": "R-3m", "property": "effective masses", "method": {"name": "r²SCAN+rVV10 without spin–orbit coupling or phonons, as the bare bands' conductivity masses, averaged over each edge's carriers at 300 K", "program": "The DFT code and BoltzTraP2 26.3.1", "known_error": "We have no test on bands as narrow as its holes', whose masses depend strongly on the functional, and whose real carriers often hop as small polarons, while in our tests the electrons' masses of 12 semiconductors were 8% off HSE06's."}, "notes": ["A carrier's mass is the harmonic mean over directions.", "The distance to the next band is the least at one k-point, among the states within 0.1 eV of the edge.", "Spin–orbit coupling on its heavy atoms can change the masses markedly.", "Spin–orbit coupling splits a degenerate valence top, and can make the holes' density-of-states mass lighter.", "Coordinates of k are in the reciprocal axes of the conventional cell.", "The remaining notes are on the crystal's structure and ground state.", "In our tests on compounds of Rh, Ir, Pd, Pt or Au with oxygen or a halogen, the gap in r²SCAN+rVV10 was typically 30 to 50% narrower than HSE06's, which may itself be too wide.", "With spin–orbit coupling a gap in r²SCAN+rVV10 is usually too narrow, so it needn't be nearer the real one than the gap without."], "values": {"electron_mass_mₑ": 0.69, "electron_masses_by_direction_mₑ": {"in the ab plane": 1.1, "along c": 0.39}, "electron_density_of_states_mass_mₑ": 0.77, "effective_density_of_conduction_states_at_300_K_per_cm3": 1.7e+19, "conduction_bottom_at": "Γ", "distance_to_the_next_conduction_band_eV": 2.87, "hole_mass_mₑ": 3.9, "hole_masses_by_direction_mₑ": {"in the ab plane": 11, "along c": 1.7}, "hole_density_of_states_mass_mₑ": 7.4, "effective_density_of_valence_states_at_300_K_per_cm3": 5.1e+20, "valence_top_at": "zone-boundary point k = (0, 0, 1.5)", "distance_to_the_next_valence_band_eV": 0.0}, "structure": {"cell": {"a": 4.718, "c": 22.251}, "sites": [["K", "3a", 0, 0, 0], ["Au", "3b", 0, 0, 0.5], ["Cl", "6c", 0, 0, 0.398]], "relaxed_in": "r²SCAN+rVV10", "starting_structure": "a calculated one from the Open Quantum Materials Database"}, "ground_state": {"method": "r²SCAN+rVV10", "program": "dft", "energy_above_hull_meV_per_atom": 122, "magnetic_order": "none"}, "notes_on_the_results": {"notes": ["Two bands meet at the valence top, to within 5 meV."]}, "run_times": {"this_property": ["r²SCAN+rVV10 single point with band energies, 3 runs (4 atoms, 64 k-points): from 6 s (bands at 48 k-points) to 16 s (bands at 260 k-points) on 4 vCPUs (Intel Xeon), summing to 32 s.", "r²SCAN+rVV10 single point with band energies, 2 runs (4 atoms, 64 k-points, bands at 320 k-points): 5 to 6 s each on 16 vCPUs (Intel Xeon).", "BoltzTraP2, band interpolation and Boltzmann transport (4 atoms, 4 bands, 387 irreducible k-points): 4 s on 4 vCPUs (AMD EPYC).", "Together these used 5.3 vCPU-minutes."]}}